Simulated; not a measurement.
{"formula": "RbPbVBr6", "space_group": "C2", "property": "magnetocrystalline anisotropy and orbital moments", "method": {"name": "r²SCAN with spin–orbit coupling, in the projected form, by second variation", "program": "dft", "known_error": "Our tests hardly cover such a crystal, and so don't give its error. r²SCAN has no unique form for spins that can tilt. On 60 random magnets with small cells, in the DFT code but with older PAW data and coarser k-meshes, the spin–orbit part in its multicollinear form, which we trust less, differed from the projected form's by a median of 21%, and had the other sign for 6. In the projected form, second variation came within 10% of self-consistent runs for 56 of the 58 of those that had both."}, "notes": ["These values belong to the calculated collinear order, which may well not be the real one, and another order would have others.", "With so heavy an element, second variation can be a third off a self-consistent result.", "An element's sites are numbered as they come in the structure.", "The remaining notes are on the crystal's structure and ground state.", "The crystal's structure is within 0.1 Å of space group P312.", "In our tests on five chlorides and bromides, the gap in r²SCAN with a U was up to 1.5 eV too narrow.", "r²SCAN+U+rVV10 can choose the wrong magnetic order, or give one to a crystal that really has none.", "With a U, an order of the d orbitals can distort a crystal far more than it really does."], "caution": "Some of these results are doubtful; see the notes after them.", "structure": {"cell": {"a": 7.3, "b": 12.741, "c": 6.986, "beta": 90.02}, "sites": [["Rb", "2a", 0, 0, 0], ["Pb", "2b", 0, 0.6653, 0.5], ["V", "2b", 0, 0.333, 0.5], ["Br", "4c", 0.1288, 0.477, 0.7192], ["Br", "4c", 0.1489, 0.1955, 0.7178], ["Br", "4c", 0.2178, 0.8273, 0.7168]], "relaxed_in": "r²SCAN+U+rVV10 (U = 1 eV on V)", "starting_structure": "a calculated one from the Alexandria database"}, "values": {"anisotropy_constant_MJ_per_m3": 0.012, "anisotropy_energy_meV_per_magnetic_atom": 0.025, "easy_axis": "[1 0 −0.06]", "hard_axis": "[0.05 0 1]", "direction_is_clear_of_the_known_error": false, "spin_magnetisation_T": 0.07, "orbital_moments_μB": {"spins along [1 0 −0.06]": {"V": -0.035, "Br2": 0.002, "Br1": 0.002, "Br3": 0.002}, "spins along b": {"V": -0.037, "Br2": 0.002, "Br1": 0.002, "Br3": 0.002}}}, "ground_state": {"method": "r²SCAN+U+rVV10", "program": "dft", "energy_above_hull_meV_per_atom": 65, "magnetic_order": "ferromagnetic", "kind_of_order_is_decided_in_this_method": false}, "notes_on_the_results": {"notes": ["These values may be far off, even in sign, since it is an insulator whose V has 2 of one spin's d orbitals, and none of the other's, over 80% full.", "Spin–orbit coupling is added to the collinear state by second variation. In r²SCAN the spin moments within atomic spheres are V 1.84 μB. This calculation leaves out the U, so its moments and gap differ from the ground state's. Without spin–orbit coupling, and on a rough k-mesh, the gap is about 0.7 eV.", "The easiest direction comes out as [1 0 −0.06]. Spins along b cost 0.0252 meV per magnetic atom more, and along [0.05 0 1], the hardest, 0.3434. The barrier between the first two is K = 0.0124 MJ/m³, to within about 0.0051 from the k-points and their smearing. K is less than semilocal functionals usually miss by in an insulator, so which direction is easier isn't settled.", "In meV per magnetic atom, the energy along b less that along [1 0 −0.06] is made of +0.0253 from spin–orbit coupling in second variation and +0.0000 from the dipolar fields between the atoms (without a sample's shape). Half the change in each element's spin–orbit energy is Rb −0.0001, Pb −0.0012, V −0.0011, Br +0.0263. That splits what two elements cause together equally between them, and would add up to the first part if second order were exact.", "Orbital moments are means over a site's atoms, projected on orthogonalised (Löwdin) atomic orbitals, in second variation, and positive where parallel to the atom's spin.", "The anisotropy field 2|K|/M would be 0.44 T and the hardness 1.74, but no field, magnetic hardness or energy product is given as a value, since K's sign isn't settled.", "The dipolar part is summed over the spin density of the run without spin–orbit coupling. It leaves out each atom's field on itself, taking an atom to be all the points that lie nearest to it. With touching spheres as the atoms, it would be −0.0001 meV per magnetic atom, in place of +0.0000.", "In its projected form, r²SCAN sees the spin density only along the direction that is being tested, so a tilt of the spins away from that direction has no exchange field.", "The finest k-mesh has 480 points, with a smearing of 0.05 eV. The directions are compared by their free energies at that smearing. The PAW data and the cutoff, of 429 eV, are the defaults of the DFT code.", "The anisotropy is for 0 K, and includes the dipolar energy. We haven't tested the orbital moments against measurements. The anisotropy belongs to the distorted crystal, and can be quite different in space group P312, with which the relaxation began.", "The remaining notes are on the crystal's structure and ground state.", "The crystal's relaxation began in space group P312 with 9 atoms in the primitive cell, and didn't keep that symmetry.", "The magnetic order is undecided, since the lowest states are too close to rank with confidence.", "The gap depends on the order: in r²SCAN+U+rVV10 and on the same k-points, another state, with opposed spins and no net moment, has a gap that is 0.07 eV wider."]}, "run_times": {"this_property": ["r²SCAN single point, 2 runs (9 atoms, spin-polarised): 44 s (32 k-points) and 56 s (60 k-points) on 4 vCPUs (Intel Xeon).", "NumPy and SciPy, dipolar sum over the spin density: 13 s on 4 vCPUs (Intel Xeon).", "r²SCAN single point with force-theorem magnetic anisotropy, continued from the converged state (9 atoms, 60 k-points, 480-point k-mesh for the non-self-consistent bands, spin-polarised): 4.2 min on 4 vCPUs (Intel Xeon).", "Together these used 24 vCPU-minutes."]}}